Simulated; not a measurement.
{"formula": "Cr4AlB6", "space_group": "Cmmm", "property": "vacancy", "of": {"defect": "Al vacancy", "ends_as": "Cr on Al's site, 4.2 Å from a vacancy of Cr", "charge": 0}, "method": {"name": "r²SCAN supercell, relaxed in a fixed cell", "program": "dft", "known_error": "In 25 pure metals the vacancy's energy was 0.3 eV from the measured one on average and up to 1.1 eV off; no alloy or metallic compound was checked, and of magnetic compounds only two oxides, whose O vacancies were 0.3 and 0.9 eV too high."}, "notes": ["It is in a ferrimagnetic supercell of 110 atoms that repeats every 9.3 Å.", "In the compound the chemical potential of Al is at most its element's, and wherever it is lower, the vacancy costs less by as much.", "The remaining notes are on the crystal's structure and ground state.", "r²SCAN can give a metal moments that are too large, or that the real one lacks, and can choose the wrong order."], "values": {"formation_energy_with_its_atom_put_in_its_element_eV": 2.2, "the_same_with_no_atom_moved_eV": 3.17, "element_as": "fcc Al (space group Fm-3m)", "change_of_net_moment_muB": -1.9}, "structure": {"cell": {"a": 2.949, "b": 21.139, "c": 2.996}, "sites": [["Cr", "4i", 0, 0.0764, 0], ["Cr", "4i", 0, 0.3123, 0], ["Al", "2c", 0.5, 0, 0.5], ["B", "4j", 0, 0.1484, 0.5], ["B", "4j", 0, 0.2298, 0.5], ["B", "4j", 0, 0.3951, 0.5]], "relaxed_in": "r²SCAN", "starting_structure": "a calculated one from the Materials Cloud three-dimensional crystals database, as copied in the data set Massive Atomic Diversity"}, "ground_state": {"method": "r²SCAN", "program": "dft", "energy_above_hull_meV_per_atom": 0, "magnetic_order": "ferrimagnetic"}, "notes_on_the_results": {"notes": ["Relaxing moves the nearest atoms: 2 B by 0.01 Å outwards on average; 8 Cr by 0.01 Å inwards. One Cr atom moves into the empty site and leaves its own, so the defect is an antisite, 4.2 Å from a vacancy of Cr. The distances that shorten by 0.4 Å or more, to under 3.6 Å, are 2 Cr–Cr from 4.08 to 2.63 Å, 2 Cr–Cr from 5.77 to 2.64 Å, 2 Cr–Cr from 6.50 to 2.65 Å, 1 B–Cr from 6.36 to 2.22 Å, 2 Al–Cr from 5.17 to 2.94 Å, 1 Al–Cr from 4.24 to 2.97 Å and 3 more, which may include new bonds.", "A learned potential (PET-OMat) gave DFT its first guess, and found no other low minimum by pushing the atoms around this vacancy. The potential also relaxed nearby atoms of other elements into the empty site. Only its lowest result was a further starting structure for DFT, with one Cr moved in from 4.2 Å away, though the nearest Cr lies at 2.7 Å. That led to the lowest form. A form with the site still empty could persist behind a barrier, which wasn't calculated. Such a search can miss a still lower form. Also relaxed: the same site from its first guess, 0.87 eV higher (its largest move is B's 0.07 Å)."]}, "run_times": {"this_property": ["The learned potential PET-OMat, relaxations of a supercell with a vacancy (109 atoms, 1 defect position): 60 s on 16 vCPUs (AMD EPYC).", "r²SCAN relaxation in a fixed cell (109 atoms, 16 k-points, spin-polarised, 4 steps): 2.2 min on 16 vCPUs (AMD EPYC).", "r²SCAN single point, 3 runs (spin-polarised): from 38 s (11 atoms, 1,680 k-points) to 10 min (109 atoms, 168 k-points) on 16 vCPUs (AMD EPYC), summing to 13 min.", "r²SCAN single point (11 atoms, 160 k-points, spin-polarised): 24 s on 4 vCPUs (AMD EPYC).", "r²SCAN relaxation in a fixed cell, 2 runs (16 k-points, spin-polarised, 4 steps): 8.4 min (110 atoms) and 8.6 min (109 atoms) on 16 vCPUs (Intel Xeon).", "r²SCAN single point, 2 runs (109 atoms, 16 k-points, spin-polarised): 7.2 to 7.6 min each on 16 vCPUs (Intel Xeon).", "r²SCAN single point (109 atoms, 168 k-points, spin-polarised): 21 min on 32 vCPUs (Intel Xeon).", "Together these used 24 vCPU-hours.", "Its runs, timed or not, include those on the perfect crystal, but not any shared ones behind its element's energy.", "Besides those, the learned potential PET-OMat, relaxations with an atom of another element moved into the empty site: 19 min on 16 vCPUs (AMD EPYC), for 64 vacancies at once."]}}